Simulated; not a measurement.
{"formula": "Y4As2PTe", "space_group": "P2/m", "property": "Bader charges", "method": {"name": "r²SCAN+rVV10, with Bader's analysis of the density", "program": "our DFT code", "known_error": "In our tests on over 100 crystals, our DFT code's and VASP's mean charges of an element differed by 0.01 e in the median, and by about 0.3 e at most, in perchlorates, where our DFT code's match a calculation with all the electrons."}, "notes": ["Sites are numbered by element in the order of the structure's list, and are given only where an element's atoms differ by 0.05 e or more.", "A Bader charge is not an oxidation state: in a salt it's usually smaller, and in an alloy it also counts how the atoms share the space.", "Our own script averages the atoms' charges, and gives any maximum of the density on a bond between two like atoms of a non-metal or metalloid to those atoms.", "Electrons between the atoms, as in an electride, count as an atom's unless the density has a maximum there.", "The values leave out spin–orbit coupling."], "values": {"mean_charges_e": {"Y": 1.79, "As": -1.89, "P": -1.94, "Te": -1.43}, "charges_of_unlike_sites_e": {"As1": -1.93, "As2": -1.86}, "mean_basin_volumes_Å3": {"Y": 15.7, "As": 33.6, "P": 32.9, "Te": 37.5}}, "structure": {"cell": {"a": 7.154, "b": 4.125, "c": 7.194, "beta": 109.23}, "sites": [["Y", "2m", 0.2466, 0, 0.7623], ["Y", "2n", 0.2355, 0.5, 0.2303], ["As", "1a", 0, 0, 0], ["As", "1f", 0, 0.5, 0.5], ["P", "1e", 0.5, 0.5, 0], ["Te", "1g", 0.5, 0, 0.5]], "relaxed_in": "r²SCAN+rVV10", "starting_structure": "a calculated one from the Alexandria database"}, "ground_state": {"method": "r²SCAN+rVV10", "program": "our DFT code", "energy_above_hull_meV_per_atom": 39, "magnetic_order": "none"}, "run_times": {"this_property": ["Our DFT code, r²SCAN+rVV10 single point with Bader charges (8 atoms, 420 k-points): 14 s on 16 vCPUs (AMD EPYC)."]}}